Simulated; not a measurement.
{"formula": "CuPtAsS2", "space_group": "Cmc2_1", "property": "optical response and colour of a metal", "method": {"name": "r²SCAN", "program": "dft", "known_error": "In our tests on 21 metals, its reflectance near 633 nm missed the measured one by 4 percentage points in the median, but by 19 to 28 in copper, TiN and AuAl₂, and in an earlier test by 38 in VN."}, "notes": ["The spectrum is that of independent particles, without local fields or spin–orbit coupling. The free electrons' damping isn't calculated, but taken as 0.1 eV. The transitions between bands are smeared by 0.1 eV, and their lifetimes, which would smooth peaks and dips, are left out.", "A reflectance is a flat surface's at normal incidence, and the colour is that of its mirror reflection in daylight. They and ε are means over polarisations. The film is free-standing and has that mean ε, and the sunlight is AM1.5G. The sphere is far smaller than the wavelength, and a value for a range is a mean over photon energy.", "r²SCAN puts the filled d bands of Cu too high, so any transitions from them begin too low, in a true metal by some tenths of an eV.", "The remaining notes are on the crystal's structure and ground state.", "r²SCAN puts Cu's and Ag's filled d levels too high, so such a compound's gap is typically 0.6 to 1.1 eV too narrow, and can close."], "caution": "Some of these results are doubtful; see the notes after them.", "values": {"unscreened_plasma_energy_of_free_electrons_eV": null, "polarisation_of_plasmon_and_onset": "none, as they are those of the mean ε", "lowest_plasmon_eV": null, "interband_onset_eV": 0.57, "reflectance_percent": {"450 nm": 42, "550 nm": 41, "633 nm": 44, "650 nm": 45}, "permittivity_at_633_nm": {"ε1": 9.1, "ε2": 15}, "interband_ε2": {"0.5 eV": 0.31, "0.75 eV": 6.5, "1 eV": 15, "1.25 eV": 17, "1.5 eV": 16, "2 eV": 15, "3 eV": 10, "5 eV": 7.5}, "colour_CIELAB": {"L*": 71, "a*": 2, "b*": 1, "C*": 2}, "sunlight_absorbed_by_an_opaque_piece_percent": 56, "daylight_through_a_10_nm_film_percent": 31, "width_of_hyperbolic_range_eV": 0.0, "absorption_of_a_small_sphere_in_water_um2_per_um3": {"400 to 700 nm": 13, "700 to 1350 nm": 3.6}, "mean_interband_ε2_from_800_to_2500_nm": 12}, "structure": {"cell": {"a": 3.767, "b": 15.83, "c": 5.87}, "sites": [["Cu", "4a", 0, 0.0514, 0], ["Pt", "4a", 0, 0.3236, -0.013], ["As", "4a", 0, 0.2673, 0.5964], ["S", "4a", 0, 0.0822, 0.3752], ["S", "4a", 0, 0.383, 0.3662]], "relaxed_in": "r²SCAN", "starting_structure": "a measured one from the Crystallography Open Database"}, "ground_state": {"method": "r²SCAN", "program": "dft", "energy_above_hull_meV_per_atom": 0, "magnetic_order": "none"}, "notes_on_the_results": {"notes": ["In this method it is a semimetal, whose few free carriers depend on how the Fermi level is smeared. Their plasma energy comes out about 0.5 eV (0.6 along a, 0.5 along b and 0.5 along c), which is too rough to count as a value, and the plasmon gets none either.", "Up to 8 eV, the mean ε₂ of the transitions between bands has local peaks of 18 at 1.2 eV and 12 at 3.6 eV. It first reaches 1 at 0.57 eV.", "The absorption of a small sphere of it in water has no strong, clear peak between 0.5 and 5 eV, but rises to 42 μm² per μm³ by 5 eV. The sphere's plasmon needs ε₁ near −3.5 and a small ε₂.", "From 7.09 eV to 7.61 eV, ε₁ is negative for one polarisation and positive for another, and that is the widest of several such stretches. But to count as hyperbolic it has to be larger in size than ε₂ in both, and no such range is 0.05 eV wide. Within that stretch it comes nearest at 7.17 eV, where ε is 0.76 + 6.2i along a, −1.0 + 8.1i along b and 0.56 + 7.2i along c."]}, "run_times": {"this_property": ["r²SCAN single point with independent-particle optics (10 atoms, 360 k-points, 62 empty bands): 40 min on 4 vCPUs (AMD EPYC)."]}}